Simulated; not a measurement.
{"fragment": "Br", "formula": "Br", "face": "NbSi₂(10-12)", "about": "Part of a network of reactions for the thermal atomic layer deposition of NbSi2 on itself. The slab was cut from the crystal at rev-vdW-DF2's lattice (a = 4.810, c = 6.607 Å), and is 7.6 Å thick, with its lowest 52% of atoms held and Si outermost. In rev-vdW-DF2 it had the lowest surface energy, by only 1 to 3%, of 24 endings of 6 low-index faces that aren't polar, each in its smallest cell, at chemical potentials midway between those of the film's equilibria with its two neighbouring solids. In rev-vdW-DF2's tests of this slab with Cl, CO and an adatom, a finer k-mesh than the energies' moved an energy of adsorption by up to 0.006 eV (0.5%), a wider cell (where the site was the same) by 0.01 eV (1.0%), and more held layers by 0.03 eV (2.5%), where the percentages are of those energies' mean size.", "method": "Plane-wave PAW DFT. rev-vdW-DF2 made the structures and vibrations, from starts that learned potentials proposed, and r²SCAN+rVV10, optB88-vdW and RPBE are single points on those structures. optB88-vdW is close kin to rev-vdW-DF2, so their agreement shows little, and RPBE has no dispersion, so it binds large fragments too weakly. A star marks what is adsorbed. Each fragment is alone in its cell on a clean face, where a film that grows is crowded and rough. Energies are electronic, with no zero-point energy unless they say so. The slab is Nb27Si60, with its lowest 45 atoms held, in a cell of 1.53 nm² by 22.5 Å, with a dipole correction. Its k-mesh is 2×2 shifted for structures and 3×3 shifted for energies, which are extrapolated from a Gaussian smearing of 0.2 eV. Each energy had a search for lower electronic states. rev-vdW-DF2's also tested for a magnet, and the other methods have spin only where it found one. Free molecules and solids were relaxed in rev-vdW-DF2 too, in cells and meshes of their own, and each method has one cutoff for them and the slab. Atoms count as bonded within 1.22 times the sum of their covalent radii plus 0.1 Å, and hollows of different stacking aren't told apart. Wavenumbers are with the slab held still, so by the reduced mass the stretch of a bond to one of its atoms is too low, by up to about half where that atom is much the lighter.", "search": "The learned potential PET-MAD relaxed 32 starts, which were made by docking it at random sites. Another learned potential relaxed 48 more starts. DFT relaxed 5 of the proposed structures.", "known_errors": ["Against 9 binding energies of H, O and small molecules on Ru, Rh and Ir, derived from measurements, the mean absolute error was 0.33 eV (29% of the mean size) in rev-vdW-DF2, 0.49 (43%) in r²SCAN+rVV10, 0.33 (29%) in optB88-vdW and 0.29 (25%) in RPBE. In rev-vdW-DF2, all of them were too strong. RPBE's error is mostly that of NH₃ and two alkanes, which it binds too weakly or not at all. In rev-vdW-DF2, 7 differences between them of over 0.2 eV (0.61 on average) were 25% off, and 100% had the right sign. So rev-vdW-DF2 missed our pass mark (0.2 eV and 25%, with differences under 50% off and 85% right in sign). Trends between faces are barely tested. No measured case had a halogen, a precursor or a large ligand, or was on Mo or a compound.", "A random 75 early fragments were searched again, about three times as hard and from another seed. In rev-vdW-DF2 that found a state over 0.1 eV lower (3% of a mean formation energy) in 6 of them, by at most 0.8 eV. The larger ones among them had had about 50 to 65 starts on PET-MAD, where later ones have 112."], "adsorption_energy_eV": {"reaction": "Br(g) → Br*", "unpaired_electrons_in_the_gas": 1, "rev-vdW-DF2": -3.26, "r²SCAN+rVV10": -3.37, "optB88-vdW": -3.22, "RPBE": -2.73, "range": "0.64 eV, 20% of their mean size (0.15 eV without RPBE)", "signs": "agree"}, "formation_energy_eV": {"reaction": "HBr(g) → Br* + 0.5 H2(g)", "rev-vdW-DF2": -1.58, "r²SCAN+rVV10": -1.68, "optB88-vdW": -1.59, "RPBE": -1.14, "range": "0.54 eV, 36% of their mean size (0.10 eV without RPBE)", "signs": "agree"}, "desorption": {"about": "Whole, by detailed balance with an ideal gas, assuming that every collision sticks with no barrier, on 15 sites a nm². It may react sooner. The adsorbate's atoms vibrate harmonically on a rigid slab, with imaginary modes and those under 50 cm⁻¹ raised to that, which understates the entropy of what is loosely bound.", "°C": [200, 300, 400], "rev-vdW-DF2_zero_point_change_on_adsorbing_eV": 0.02, "free_energy_of_adsorption_at_10_Pa_eV": {"rev-vdW-DF2": [-2.26, -2.05, -1.85], "r²SCAN+rVV10": [-2.37, -2.16, -1.95], "optB88-vdW": [-2.22, -2.01, -1.8], "RPBE": [-1.73, -1.53, -1.32]}, "log10_rate_constant_per_s": {"rev-vdW-DF2": [-20.1, -14.1, -10.0], "r²SCAN+rVV10": [-21.2, -15.1, -10.7], "optB88-vdW": [-19.7, -13.8, -9.6], "RPBE": [-14.5, -9.5, -6.0], "range": [6.7, 5.6, 4.7], "range_without_RPBE": [1.5, 1.3, 1.1]}}, "in_rev-vdW-DF2": {"bonded": "Br to 1 Nb and 1 Si", "bonds_to_the_slab_Å": {"Br1–Si(s)": [2.37], "Br1–Nb(s)": [2.77]}, "bader_charge_e": -0.58, "work_function_eV": {"clean": 4.98, "with_it": 4.88}, "d_band_centre_of_the_bonded_atoms_when_clean_eV": 0.64, "largest_move_of_a_slab_atom_Å": 0.19, "wavenumbers_cm-1": "56 98 165", "poses_and_their_eV_above_it_on_the_structures_mesh": [["Br to 1 Nb and 1 Si", 0.0], ["Br to 1 Nb and 1 Si", 0.05], ["Br to 1 Nb and 1 Si", 0.18], ["Br to 2 Nb", 0.23], ["Br to 2 Nb", 0.36]], "structure_Å": "Br1 0.00 0.00 1.74; Nb(s) 1.27 0.27 -0.71; Si(s) -1.13 -1.01 -0.08"}, "run_times": ["a search for a fragment's poses with the learned potential PET-MAD (88 atoms): 54 s on 16 vCPUs (AMD EPYC).", "relaxations with a learned potential, and not DFT (88 atoms): 6 s on one shared H100.", "rev-vdW-DF2 relaxation of a slab, 6 runs (87 to 88 atoms): 33 to 87 s each on 16 vCPUs (AMD EPYC).", "rev-vdW-DF2 single point on a slab, with a search for lower electronic states, 3 runs (87 to 88 atoms): 16 to 177 s each on 16 vCPUs (AMD EPYC).", "r²SCAN+rVV10 single point on a slab, with a search for lower electronic states, 2 runs (87 to 88 atoms): 126 to 180 s each on 16 vCPUs (AMD EPYC).", "optB88-vdW single point on a slab, with a search for lower electronic states, 2 runs (87 to 88 atoms): 36 to 47 s each on 16 vCPUs (AMD EPYC).", "RPBE single point on a slab, with a search for lower electronic states, 2 runs (87 to 88 atoms): 31 to 51 s each on 16 vCPUs (AMD EPYC).", "rev-vdW-DF2 force constants of an adsorbate by finite differences in the DFT code (88 atoms): 61 s on 16 vCPUs (AMD EPYC)."]}